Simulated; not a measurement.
{"formula": "K2ZrGe2O7", "space_group": "C2/c", "property": "point defect", "of": {"defect": "K on Zr's site"}, "method": {"name": "r²SCAN supercell at one k-point, searched from several starting structures in PBEsol, corrected for its size, and set against HSE06's band edges", "program": "VASP 6.6.1, with our DFT code for the band edges and the permittivity, and pydefect 0.10.1 for the correction"}, "notes": ["Charges from +3 to −3 were calculated, in a supercell of 72 atoms whose images lie 9.7 Å apart. There, at one mean-value k-point, away from Γ, VASP relaxed 23 defect structures with PBEsol, and then, with r²SCAN, the best at each charge that the defect held. A relaxation stops, often at its first step in the second functional, once it is predicted to gain under 4 meV more in the first or 8 meV in the second, and that gain is counted. One that runs out of steps may have up to 50 meV left. The size correction (after Kumagai and Oba) uses a static permittivity of 10.4 to 13.9 by axis.", "This K has no valence electron left to give once the defect's charge is −3, so at +1 the further holes are on the host's atoms. Only the nearest neighbours are listed, so longer bonds may be left out.", "The remaining notes are on the crystal's structure and ground state.", "The gap in r²SCAN is typically 20 to 30% too narrow, by our tests."], "caution": "Some of these results are doubtful; see the notes after them.", "values": {"stable_charges": null, "transition_levels": null}, "structure": {"cell": {"a": 9.992, "b": 5.56, "c": 12.964, "beta": 105.21}, "sites": [["K", "8f", 0.1502, 0.2088, 0.6795], ["Zr", "4c", 0.25, 0.25, 0], ["Ge", "8f", 0.0363, 0.2811, 0.3781], ["O", "4e", 0, 0.1391, 0.25], ["O", "8f", 0.1221, 0.4488, 0.8716], ["O", "8f", 0.1268, 0.3404, 0.1022], ["O", "8f", 0.1319, 0.0599, 0.4587]], "relaxed_in": "r²SCAN", "starting_structure": "a measured one from the Crystallography Open Database"}, "ground_state": {"method": "r²SCAN", "program": "our DFT code", "energy_above_hull_meV_per_atom": 0, "magnetic_order": "none"}, "notes_on_the_results": {"notes": ["The band edges are HSE06's, by our DFT code, 5.9 eV apart. Aligned by the mean electrostatic potential, HSE06's valence-band top lies 0.79 eV below r²SCAN's, and its conduction-band bottom 0.32 eV above r²SCAN's, whose gap is 4.83 eV with the supercell's settings. Unless it is said below, a deep level stays put while those edges move, so its depth changes by that edge's shift.", "The defect's levels aren't settled, since at a charge of +1 a run didn't finish or didn't settle, and at a charge of +3 and −1 the whole cell rearranged. Started from the same rearrangement, the perfect supercell gains nothing that matters in PBEsol, so the rearrangement is the defect's own, and reaches too far for this cell.", "The study goes on without counting those runs of the defect, so none of the numbers below is settled. That leaves no calculated state at a charge of +3, though one there may be stable. It may lie far lower, so any formation energy below may be far too high, and any charge beyond those that were calculated is a guess. As the Fermi level rises through the gap, the defect's charge goes from +1 to −2, then −3. (+1/−2) isn't settled: it comes out 1.81 eV above the valence-band top and 4.13 eV below the conduction-band bottom, but would move towards the trapped hole's level by as much as that one is too deep, divided by its change of charge. The crossing (+1/−3) doesn't depend on that, and lies 2.11 eV above the valence-band top. (−2/−3) lies 3.02 eV above the valence-band top and 2.92 eV below the conduction-band bottom: its hole traps itself on a single O (one with 1 Ge and 3 K neighbours). That comes from the closed shell's own orbital, counted from the band edge, which avoids the self-interaction that spreads such a carrier. This level moves with that edge, so HSE06's shift is no part of its depth.", "At a charge of −3, it has 6 O at 2.46 to 2.61 Å, where Zr had 6 O at 2.08 to 2.12 Å. At a charge of +1, it has 6 O at 2.48 to 2.77 Å, where Zr had 6 O at 2.08 to 2.12 Å, and 2 O atoms have moved 1.1 Å away from the defect's site, and two O have formed a bond of 1.51 Å. At a charge of −2 the defect has the trapped hole. 80% of its orbital is on one O, with 6% on another O nearby. The first O's bond to Ge, of 1.69 Å, lengthens by 0.09 Å, and its 3 bonds to K, of 2.46 to 3.21 Å, lengthen by between 0.07 and 0.25 Å. The O moves 0.21 Å relative to those neighbours.", "Formation energy, not settled: 4.17 eV with the Fermi level in mid-gap (4.67 eV at the valence-band top and −4.70 eV at the conduction-band bottom), under the conditions of growth that favour the defect most, with chemical potentials, counted from the elements at 0 K, of −2.36 eV for K and −9.54 eV for Zr, in equilibrium with O₂ gas at 1000 K and 1 bar, solid K₂Ge₄O₉ and solid K₂GeO₃ (structure by analogy). Under the conditions that favour it least, it costs 3.52 eV more. Where the energy is below zero, the defect would form until it had moved the Fermi level.", "At a charge of −2 the defect can capture an electron from the conduction-band bottom, which frees 2.92 eV. Its luminescence isn't settled, since its levels aren't, so these numbers are only for information. The atoms then move, by 3.4 amu^½ Å in mass-weighted distance, and give 1.30 eV to phonons, so the emission peaks at 1.63 eV. Of that relaxation, 0.46 eV is the correction for the cell's size, mostly for the ions' polarisation beyond it. The motion and its forces are only those within the cell. By the forces that set off that motion, the phonons' mean energy is 63 meV, and so the Huang–Rhys factor is 21. That makes the band 0.67 eV wide at half its height in the cold, and 0.73 eV at 300 K. The two states' parabolas cross 0.51 eV up, which is the classical barrier to capture without light. Any error in HSE06's gap passes into these energies.", "At a charge of +3, +1 and −1 at least one starting structure didn't settle, or rearranged the whole cell, and is left out.", "These further numbers aren't settled. States at a charge of +3 and −1 aren't counted, since the whole cell rearranged. A state at a charge of +2 isn't counted, since this method can't put a further, loosely held hole on the same footing as the trapped first one. If they are counted, then by r²SCAN's own states, at +3, +2, +1, 0, −1, −2 and −3, without the trapped one, (+3/+2) lies 0.43 eV above the valence-band top, (+2/+1) lies 0.86 eV above the valence-band top, (+1/−1) lies 1.70 eV above the valence-band top and (−1/−3) lies 2.52 eV above the valence-band top."], "on_the_method": {"known_error": "This sort of defect wasn't checked systematically, but donors' levels deeper than 0.1 eV were 0.4 eV from measured ones on average, and anion vacancies' 0.6 eV; formation energies were 0.5 eV off for Schottky and Frenkel pairs, nearly all in halides, and a like calculation of neutral oxygen vacancies was 0.8 eV off."}}, "run_times": {"this_property": ["Our DFT code, r²SCAN single point (24 atoms, 32 k-points): 12 s on 4 vCPUs (AMD EPYC).", "Our DFT code, HSE06 single point with band energies (24 atoms, 15 k-points, bands at 2 k-points): 73 s on 16 vCPUs (Intel Xeon).", "Our DFT code, r²SCAN single point with band energies (24 atoms, 54 k-points, bands at 4 k-points): 30 s on 4 vCPUs (Intel Xeon).", "Our DFT code, r²SCAN DFPT Γ-point phonons, permittivity and Born charges with their ground state (24 atoms, 32 k-points, further k-points of its own for the field's response): 41 s on 16 vCPUs (AMD EPYC).", "pydefect, finite-size charge corrections, 31 runs: 2 to 7 s each on 4 vCPUs, summing to 88 s.", "Its runs, timed or not, include those on the perfect crystal, and any on an element, but not those behind its hull of competing phases."]}}